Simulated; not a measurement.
{"formula": "Ir3Zn5", "space_group": "I4/mmm", "property": "Mössbauer parameters", "of": {"nucleus": "193Ir"}, "method": {"name": "r²SCAN", "program": "dft", "known_error": "These runs use's own PAW data, which differ from the ground state's."}, "notes": ["Spin–orbit coupling is left out, which can move the gradients at and beside Ir. In our tests it moved some heavy elements' by next to nothing, and Bi's in Bi₂Se₃ by over half."], "caution": "The crystal's structure or ground state is in some doubt; see the notes after the results.", "values": {"sites": {"Ir1": {"isomer_shift_mm_per_s": -0.72, "quadrupole_splitting_mm_per_s": -2.23, "Vzz_1e21_V_per_m2": -14.4, "asymmetry": 0, "Vzz_axis": "along c"}, "Ir2": {"isomer_shift_mm_per_s": -1.16, "quadrupole_splitting_mm_per_s": 0.79, "Vzz_1e21_V_per_m2": 5.13, "asymmetry": 0, "Vzz_axis": "along c"}}, "mean_isomer_shift_mm_per_s": -1.01}, "structure": {"cell": {"a": 4.283, "c": 11.834}, "sites": [["Ir", "2a", 0, 0, 0], ["Ir", "4e", 0, 0, 0.2507], ["Zn", "2b", 0, 0, 0.5], ["Zn", "8g", 0, 0.5, 0.1272]], "relaxed_in": "r²SCAN", "starting_structure": "a calculated one from the Alexandria database"}, "ground_state": {"method": "r²SCAN", "program": "dft", "energy_above_hull_meV_per_atom": 65, "magnetic_order": "none"}, "notes_on_the_results": {"notes": ["The parameters are for atoms at rest. Velocities are for the γ ray of 73 keV. The splitting has the sign of eQVzz, for the ground level's tabulated quadrupole moment Q of +751 mb (Stone, IAEA, INDC(NDS)-0833, 2021). A site's number counts its element's sites in the structure's order.", "By Löwdin's projections in the DFT code, Ir1's d orbitals hold 8.61 electrons, and dxy + dx²−y² − (dxz + dyz)/2 − dz² is +0.07, with z along the axis of Vzz; Ir2's d orbitals hold 8.52 electrons, and dxy + dx²−y² − (dxz + dyz)/2 − dz² is −0.05, with z along the axis of Vzz. These counts move charge from anions to cations, so they compare only between sites with like neighbours, and to about 0.03 electron. A positive imbalance makes Vzz more positive, but uneven p orbitals, which aren't counted, often outweigh it.", "The isomer shift is against Ir metal, from the density at the nucleus by a straight line that is fitted to the measured shifts of 7 sites. So few sites make the known error itself unsure, and five of them are complex ions, which we calculated in salts of our own choice.", "The remaining notes are on the crystal's structure and ground state.", "The crystal's relaxation began in space group Fmmm with 8 atoms in the primitive cell, and ended within 0.03 Å of the higher symmetry of space group I4/mmm.", "Another structure of this formula, one from Alexandria in space group Cmmm, lies 16 meV per atom below the crystal."]}, "run_times": {"this_property": ["r²SCAN single point with electric field gradients (8 atoms, 4,000 k-points): 69 s on 4 vCPUs (Intel Xeon).", "r²SCAN single point with electric field gradients on a coarser k-mesh as a check (8 atoms, 1,728 k-points): 23 s on 4 vCPUs (Intel Xeon).", "r²SCAN single point (8 atoms, 864 k-points): 29 s on 4 vCPUs (Intel Xeon).", "Together these used 8.1 vCPU-minutes."]}}